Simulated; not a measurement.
{"formula": "V4MoRu", "space_group": "P4/mmm", "property": "Mössbauer parameters", "of": {"nucleus": "99Ru"}, "method": {"name": "r²SCAN", "program": "dft", "known_error": "In our tests its isomer shifts missed 11 measured ones by 0.06 mm/s on average, of a range of 1.9."}, "notes": ["The parameters are for atoms at rest. Velocities are for the γ ray of 89.4 keV. The coupling is eQVzz, for the excited level's tabulated quadrupole moment Q of +231 mb (Stone, IAEA, INDC(NDS)-0833, 2021).", "The isomer shift is against Ru metal, from the density at the nucleus by a straight line that is fitted to the measured shifts of 11 sites. Four of those are complex ions, which we calculated in salts of our own choice. We haven't compared this nucleus's calculated couplings with measured ones."], "values": {"sites": {"Ru": {"isomer_shift_mm_per_s": 0.12, "quadrupole_coupling_mm_per_s": -0.32, "Vzz_1e21_V_per_m2": -4.14, "asymmetry": 0, "Vzz_axis": "along c"}}}, "structure": {"cell": {"a": 2.993, "c": 9.073}, "sites": [["V", "2g", 0, 0, 0.3344], ["V", "2h", 0.5, 0.5, 0.1694], ["Mo", "1a", 0, 0, 0], ["Ru", "1d", 0.5, 0.5, 0.5]], "relaxed_in": "r²SCAN", "starting_structure": "a calculated one from the Open Quantum Materials Database"}, "ground_state": {"method": "r²SCAN", "program": "dft", "energy_above_hull_meV_per_atom": 10, "magnetic_order": "none"}, "notes_on_the_results": {"notes": ["By Löwdin's projections, Ru's d orbitals hold 7.35 electrons, and dxy + dx²−y² − (dxz + dyz)/2 − dz² is 0.00, with z along the axis of Vzz. These counts move charge from anions to cations, so they compare only between sites with like neighbours, and to about 0.03 electron. A positive imbalance makes Vzz more positive, but uneven p orbitals, which aren't counted, often outweigh it."]}, "run_times": {"this_property": ["r²SCAN single point with electric field gradients (6 atoms, 4,704 k-points): 10 s on 16 vCPUs (AMD EPYC).", "r²SCAN single point with electric field gradients (6 atoms, 2,250 k-points): 19 s on 4 vCPUs (AMD EPYC).", "r²SCAN single point (6 atoms, 1,152 k-points): 17 s on 4 vCPUs (AMD EPYC).", "Together these used 5.1 vCPU-minutes."]}}